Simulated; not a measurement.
{"formula": "CsGdO2", "space_group": "R-3m", "property": "magnetic ordering temperature, exchange couplings and magnons", "method": {"name": "r²SCAN fit to collinear orders' energies, with a classical Monte Carlo", "program": "The DFT code and UppASD 6.0.2", "known_error": "Our tests had too few crystals with such spins to give its error."}, "notes": ["These values belong to the calculated collinear order, which may well not be the real one, and another order would have others.", "The couplings are from the energies of collinear orders, with the relaxed crystal held. 14 runs were made, in cells of up to 16 atoms. The k-meshes have 32 to 100 points.", "The model leaves out anisotropy, which can hold a collinear order against a small gain.", "The Curie–Weiss temperature is much rougher than an ordering temperature, and can have the wrong sign where couplings compete.", "A coupling's neighbours are the number of such pairs that an atom of its first site has, on average.", "With the same couplings, quantum spins S would have mean-field and Curie–Weiss temperatures (S + 1)/S times as large as these classical ones.", "The model leaves out the spins' dipolar energy, which matters where they order at a few kelvin.", "The remaining notes are on the crystal's structure and ground state.", "The gap in r²SCAN is typically 20 to 30% too narrow, by our tests.", "r²SCAN can choose the wrong magnetic order, or give one to a crystal that really has none."], "caution": "Some of these results are doubtful; see the notes after them.", "structure": {"cell": {"a": 3.588, "c": 20.594}, "sites": [["Cs", "3a", 0, 0, 0], ["Gd", "3b", 0, 0, 0.5], ["O", "6c", 0, 0, 0.2221]], "relaxed_in": "r²SCAN", "starting_structure": "a calculated one from the Alexandria database"}, "values": {"neel_temperature_K": null, "mean_field_temperature_K": null, "curie_weiss_temperature_K": -23, "model_keeps_the_order": false, "magnon_bandwidth_meV": null, "mean_spins_with_what_they_induce_μB": {"Gd": 7.0}, "chief_couplings": [{"pair": "Gd–Gd", "distance_Å": 3.59, "neighbours": 6, "spins": "67% opposed", "J_meV": -0.99}, {"pair": "Gd–Gd", "distance_Å": 6.21, "neighbours": 6, "spins": "67% opposed", "J_meV": 0.0}, {"pair": "Gd–Gd", "distance_Å": 7.17, "neighbours": 12, "spins": "17% opposed", "J_meV": 0.0}]}, "ground_state": {"method": "r²SCAN", "program": "dft", "energy_above_hull_meV_per_atom": 0, "magnetic_order": "antiferromagnetic"}, "notes_on_the_results": {"notes": ["They are fitted to E = −Σ J e·e over pairs of unit vectors, so a positive J favours parallel spins. There are 4 couplings, out to 7.2 Å, which take in those of longer bonds. The fit misses the energies by 0.00 meV per spin, where those energies span 4.0 meV per spin.", "All of one atom's couplings add up to: Gd +2.01 meV. In such a sum each counts as positive where it favours this order. In the model, parallel spins lie 4.0 meV per spin above this order, with the structure held.", "Cooled in UppASD, the model ends in a spiral or canted state, 0.46 meV per spin below this order. That gain is 31.5% of the cooled state's energy. In that state the Gd–Gd pairs at 3.59 Å that are parallel in this order have a mean cosine of −0.50, and the Gd–Gd pairs at 3.59 Å that are opposed in this order have a mean cosine of −0.50.", "In a classical Monte Carlo (UppASD) the cooled state orders at 3.4 K, against 11 K in mean field. Since that state isn't the collinear order that was calculated, neither of its temperatures is given as a value. In one direction its order has next to no stiffness, since its layers or chains are hardly coupled or since couplings cancel, and a lone layer or chain of such spins never quite orders. So the Monte Carlo's figure is only an estimate: the temperature at which the order spreads across the finite sample that was simulated, or across one of its layers. Whether and where the real crystal orders would depend on its anisotropy and on quantum fluctuations, which are left out."]}, "run_times": {"this_property": ["r²SCAN single point, 14 runs (spin-polarised): from 13 s (8 atoms, 80 k-points) to 35 s (16 atoms, 32 k-points) on 4 vCPUs (Intel Xeon), summing to 5.7 min.", "UppASD, classical Heisenberg Monte Carlo temperature scan with the model's ground state (2 spins and 24 couplings per cell, supercells of some thousands of spins): 44 s on 16 vCPUs (AMD EPYC).", "Together these used 35 vCPU-minutes."]}}